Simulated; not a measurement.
{"formula": "Ag2Cr3TaS8", "space_group": "P2/m", "property": "relaxed structure and formation energy", "method": {"name": "r²SCAN", "program": "dft", "known_error": "On compounds other than oxides and halides in our tests, it missed measured formation enthalpies by 0.06 eV per atom and volumes by 1.6% on average. Its competing phases and elements may have used any of our builds. Put on one zero, their energies agreed within 0.13 meV per atom in nine of ten, but about one magnetic run in fifty ended in another state."}, "notes": ["A learned potential took the relaxation's first steps, and DFT finished it. No distortion of lower symmetry was looked for, except any that an order of spins or orbitals brings, so the crystal may be unstable against one.", "The values with spin–orbit coupling rest on a further run, with no atom moved and the spins started along c. All the others leave it out.", "The hull is built from a list of measured and predicted phases of these elements, in the same method. Most of those were relaxed by a learned potential and then loosely by DFT, which in a few left the potential's cell as it was.", "In our tests the cohesive energies of 22 transition metals missed by 0.4 eV per atom on average, and a compound carries its elements' errors in proportion.", "A label such as Cr1 counts that element's sites, in the structure's order.", "The formation energy is relative to fcc Ag, antiferromagnetic bcc Cr, bcc Ta and orthorhombic S₈.", "The relaxed crystal is itself among the listed phases, one from the Materials Project.", "Its gap is called direct or indirect in the zone of the magnetic cell, which is twice as large as the crystal's primitive cell and folds its bands.", "r²SCAN can choose the wrong magnetic order, or give one to a crystal that really has none."], "caution": "Some of these results are doubtful; see the notes after them.", "structure": {"cell": {"a": 6.023, "b": 6.927, "c": 6.454, "beta": 90.78}, "sites": [["Ag", "2i", 0, 0.2242, 0], ["Cr", "1g", 0.5, 0, 0.5], ["Cr", "2k", 0, 0.2535, 0.5], ["Ta", "1h", 0.5, 0.5, 0.5], ["S", "2m", 0.1702, 0, 0.7003], ["S", "2n", 0.1708, 0.5, 0.7207], ["S", "4o", 0.3295, 0.2473, 0.2868]], "relaxed_in": "r²SCAN", "before_relaxation": {"source": "a calculated one from the Materials Project", "space_group": "P2/m", "cell": {"a": 6.017, "b": 6.967, "c": 6.508, "beta": 91.05}, "sites": [["Ag", "2i", 0, 0.2449, 0], ["Cr", "1g", 0.5, 0, 0.5], ["Cr", "2k", 0, 0.25, 0.5], ["Ta", "1h", 0.5, 0.5, 0.5], ["S", "2m", 0.171, 0, 0.7019], ["S", "2n", 0.1677, 0.5, 0.716], ["S", "4o", 0.3287, 0.2454, 0.2876]]}}, "values": {"formation_energy_eV_per_atom": -0.873, "energy_above_hull_meV_per_atom": 17, "cohesive_energy_eV_per_atom": 4.29, "band_gap_eV": 0.88, "gap_is_direct": false, "least_direct_gap_eV": 0.93, "density_g_per_cm3": 4.99, "volume_Å3_per_atom": 19.23, "magnetic_order": "antiferromagnetic", "kind_of_order_is_decided_in_this_method": true, "net_moment_μB_per_formula_unit": 0.0, "formation_energy_with_spin_orbit_eV_per_atom": -0.871, "band_gap_with_spin_orbit_eV": 0.85, "dimensions_of_bonding": 3, "is_polar": false, "nearest_neighbours_Å": {"Cr–S": 2.38, "Ta–S": 2.44, "Ag–S": 2.69}, "neighbours": {"Ag": "6 S (2 at 2.69, 2 at 2.70 and 2 at 2.83 Å) and 1 Ag at 3.11 Å [AgS₆ octahedron, angles 78 to 110°]", "Cr1 and Cr2": "6 S at 2.38 to 2.44 Å [CrS₆ octahedron, angles 86 to 92°]", "Ta": "6 S (4 at 2.44 and 2 at 2.46 Å) [TaS₆ octahedron]", "S1": "3 Cr (1 at 2.38 and 2 at 2.40 Å) and 2 Ag at 2.69 Å", "S2": "2 Cr at 2.44 Å, 1 Ta at 2.46 Å and 2 Ag at 2.83 Å", "S3": "2 Cr at 2.42 and 2.43 Å, 1 Ta at 2.44 Å and 1 Ag at 2.70 Å"}, "shortest_distances_of_other_pairs_Å": {"Ag–Cr": 3.23, "Cr–Cr": 3.41, "Cr–Ta": 3.46}, "lowest_mixture_of_other_formulas": [{"formula": "AgCrS2", "space_group": "R-3m", "share_of_atoms": 0.571, "formation_energy_eV_per_atom": -0.744, "structure_is_by_analogy": true}, {"formula": "CrTaS4", "space_group": "C2", "share_of_atoms": 0.429, "formation_energy_eV_per_atom": -1.081, "structure_is_by_analogy": true}], "energy_above_that_mixture_meV_per_atom": 16}, "notes_on_the_results": {"notes": ["Through its 6 S, Ag shares faces with 2 Cr, edges with 2 Ag, and corners with 8 Cr and 4 Ta. Through its 6 S, Cr1 shares edges with 4 Cr and 2 Ta, and corners with 8 Ag. Through its 6 S, Cr2 shares faces with 2 Ag, edges with 4 Cr and 2 Ta, and corners with 4 Ag. Through its 6 S, Ta shares edges with 6 Cr, and corners with 8 Ag.", "The crystal lies 17 meV per atom above another structure of this formula, one from the Materials Project in space group Pmna. That structure has a formation energy of −0.890 eV per atom and 19.3 Å³ per atom, and is listed with 28 atoms in its primitive cell. On its own mesh of k-points, that structure's gap is 0.5 eV in r²SCAN (a full calculation may find another magnetic order, and a gap that differs by about 1 eV).", "The AgCrS₂ in the mixture lies 14 meV per atom below a measured form, which is in space group R3m (COD 1534298).", "Without a U, the gap in r²SCAN of a compound with moments on an open d shell can be several times too narrow."]}, "run_times": {"relaxation_and_ground_state": ["The learned potential PET-OMat, first guess at the structure, which DFT may not use (14 atoms): 11 s on 4 vCPUs (AMD EPYC).", "r²SCAN single point, 5 runs (14 atoms): from 14 s (72 k-points, light settings) to 51 s (72 k-points, spin-polarised, light settings) on 4 vCPUs (Intel Xeon), summing to 2.5 min.", "r²SCAN single point, 23 runs (spin-polarised): from 8 s to 59 s (both of those: 28 atoms, 45 k-points, light settings) on 16 vCPUs, summing to 8.4 min.", "r²SCAN relaxation, 2 runs (spin-polarised): 20 s (14 atoms, 72 k-points, 6 steps) and 33 s (28 atoms, 40 k-points, 5 steps) on 16 vCPUs (Intel Xeon).", "r²SCAN single point with band energies, 3 runs (28 atoms, spin-polarised): from 32 s (24 k-points, bands at 9 k-points) to 1.8 min (72 k-points, bands at 84 k-points) on 16 vCPUs (Intel Xeon), summing to 3.3 min.", "r²SCAN+SOC single point with band energies (28 atoms, 24 k-points, bands at 9 k-points): 85 s on 16 vCPUs (Intel Xeon).", "Together these used 3.9 vCPU-hours."]}}